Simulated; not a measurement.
{"formula": "Na6Be8O11", "space_group": "P-1", "property": "Seebeck coefficient against doping and temperature", "of": {"carriers": "holes"}, "method": {"name": "Boltzmann equation at a constant relaxation time, on r²SCAN's bands with spin–orbit coupling", "program": "The DFT code and BoltzTraP2 26.3.1", "known_error": "In our only tests with gaps over 1 eV in r²SCAN, on three oxides and TiCoSb, whose gaps reach 2.2 eV, it fell short of all 14 measured coefficients, typically by a third."}, "notes": ["BoltzTraP2 interpolated the bands from 360 k-points that symmetry leaves distinct, and misses further points near the edges by about 1 meV.", "Each mass is that of one parabolic band with as many holes and the same conductivity or Seebeck coefficient.", "The values without an axis are for grains of all orientations side by side. In so low a symmetry the axes are the conductivity's principal ones, which are found anew at each doping and temperature.", "While one sign of carrier conducts, the coefficient depends on how the relaxation time changes with energy, and not on its length. The second set of values has scattering in proportion to the density of states, which in doped crystals missed measurements by more, nearly always falling short, and sometimes had the wrong sign.", "Doping only moves the Fermi level in the static crystal's bands, which is crude at 10²¹ per cm³. Phonon drag and polarons are left out, and whether the crystal can be so doped or so heated isn't calculated.", "The remaining notes are on the crystal's structure and ground state.", "The gap in r²SCAN is typically 20 to 30% too narrow, by our tests."], "caution": "Some of these results are doubtful; see the notes after them.", "structure": {"cell": {"a": 5.204, "b": 6.379, "c": 8.228, "alpha": 103.01, "beta": 94.43, "gamma": 103.22}, "sites": [["Na", "2i", 0.0337, 0.2584, 0.5812], ["Na", "2i", 0.1949, 0.7701, 0.7822], ["Na", "2i", 0.2208, 0.3866, 1.0003], ["Be", "2i", 0.1658, 0.9751, 0.1524], ["Be", "2i", 0.4447, 0.429, 0.3638], ["Be", "2i", 0.4642, 0.735, 0.2549], ["Be", "2i", 0.4763, 0.1364, 0.4493], ["O", "1a", 0, 0, 0], ["O", "2i", 0.2136, 0.7462, 0.149], ["O", "2i", 0.2589, 0.1723, 0.3115], ["O", "2i", 0.3311, 0.6124, 0.4914], ["O", "2i", 0.3633, 0.0501, 0.613], ["O", "2i", 0.4273, 0.4762, 0.7814]], "relaxed_in": "r²SCAN", "starting_structure": "a measured one from the Crystallography Open Database"}, "values": {"net_doping_per_cm3": [1e+18, 1e+19, 1e+20, 1e+21], "seebeck_coefficient_microvolt_per_K": {"300 K": [737, 538, 341, 148], "600 K": [795, 596, 398, 200], "900 K": [826, 628, 430, 231]}, "seebeck_coefficient_with_scattering_by_density_of_states_microvolt_per_K": {"300 K": [684, 486, 289, 105], "600 K": [765, 567, 369, 174], "900 K": [809, 610, 412, 216]}, "seebeck_coefficient_by_axis_microvolt_per_K": {"best conducting": {"300 K": [728, 530, 332, 138], "600 K": [783, 584, 386, 186], "900 K": [814, 615, 417, 218]}, "second": {"300 K": [749, 550, 353, 159], "600 K": [809, 611, 413, 215], "900 K": [840, 642, 443, 245]}, "third": {"300 K": [766, 568, 371, 184], "600 K": [822, 624, 425, 226], "900 K": [850, 652, 453, 254]}}, "conductivity_over_relaxation_time_1e18_per_ohm_m_s": {"300 K": [0.0058, 0.057, 0.56, 4.8], "600 K": [0.0034, 0.034, 0.33, 3.0], "900 K": [0.0023, 0.023, 0.23, 2.2]}, "conductivity_over_relaxation_time_by_axis_1e18_per_ohm_m_s": {"best conducting": {"300 K": [0.011, 0.11, 1.1, 9.2], "600 K": [0.0061, 0.061, 0.6, 5.3], "900 K": [0.004, 0.04, 0.4, 3.6]}, "second": {"300 K": [0.0042, 0.041, 0.41, 3.7], "600 K": [0.0027, 0.027, 0.27, 2.5], "900 K": [0.002, 0.02, 0.2, 1.9]}, "third": {"300 K": [0.0018, 0.018, 0.17, 1.6], "600 K": [0.0013, 0.013, 0.13, 1.2], "900 K": [0.001, 0.01, 0.1, 0.97]}}, "fermi_level_below_the_valence_band_top_eV": {"300 K": [-0.17, -0.11, -0.05, 0.02], "600 K": [-0.39, -0.27, -0.15, -0.03], "900 K": [-0.63, -0.45, -0.28, -0.09]}, "conductivity_mass_in_electron_masses": {"300 K": [4.9, 4.9, 5.0, 5.8], "600 K": [8.4, 8.4, 8.5, 9.4], "900 K": [12, 12, 12, 13]}, "seebeck_mass_in_electron_masses": {"300 K": [6.6, 6.6, 6.5, 6.0], "600 K": [5.2, 5.2, 5.1, 4.8], "900 K": [4.4, 4.4, 4.4, 4.2]}, "highest_power_factor_over_relaxation_time_1e10_W_per_m_K2_s": {"300 K": 11, "600 K": 12, "900 K": 11}, "doping_at_that_power_factor_per_cm3": {"300 K": 7e+20, "600 K": 1e+21, "900 K": 1e+21}, "seebeck_coefficient_at_that_power_factor_microvolt_per_K": {"300 K": 183, "600 K": 200, "900 K": 231}, "gap_of_these_bands_eV": 4.3}, "ground_state": {"method": "r²SCAN", "program": "dft", "energy_above_hull_meV_per_atom": 4, "magnetic_order": "none"}, "notes_on_the_results": {"notes": ["The bands have a gap of 4.30 eV, against a gap of 4.30 eV without spin–orbit coupling.", "Within 0.3 eV of their top, the valence bands have maxima at a point near k = (0.36, 0.27, −0.02) (2 valleys), at a point near k = (0.08, 0.35, 0.06) (2 valleys, 0.09 eV lower) and at the zone-boundary point k = (0, 0.5, −0.5) (one valley, 0.26 eV lower). Here k is in the reciprocal axes of the conventional cell. Valleys with a barrier of under 15 meV between them count as one.", "The highest power factor is sought among the dopings of 10¹⁷ to 10²¹ per cm³ that give the coefficient the carriers' own sign, and leave the Fermi level within 0.5 eV of the gap. At 600 and 900 K it is still rising at one of those limits."]}, "run_times": {"this_property": ["r²SCAN+SOC single point with band energies, 3 runs (25 atoms, 48 k-points): from 35 s (bands at 74 k-points) to 75 s (bands at 246 k-points) on 16 vCPUs (AMD EPYC), summing to 2.5 min.", "BoltzTraP2, band interpolation and Boltzmann transport (25 atoms, 13 bands, 360 irreducible k-points): 7 s on 4 vCPUs (Intel Xeon).", "BoltzTraP2, band interpolation and search for valleys (25 atoms, 13 bands, 360 irreducible k-points): 4 s on 4 vCPUs (AMD EPYC).", "Together these used 40 vCPU-minutes."]}}